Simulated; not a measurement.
{"formula": "Rb3(CO3)F", "space_group": "R-3c", "property": "phonon spectrum", "method": {"name": "harmonic phonons by finite displacements in r²SCAN", "program": "The DFT code for the forces and phonopy 4.13 for the interpolation, with our own scripts for the force constants and sums", "known_error": "In our tests of r²SCAN on insulators without moments, the highest optical frequency at Γ, without any longitudinal shift, was typically 1.3% from the measured one (91 crystals) and the entropy at 298 K 1.2% (62), with nine in ten within about 6 and 4%, but one soft polar mode was 30% too low."}, "notes": ["The force constants are from frozen waves at 4 distinct wavevectors, on a superlattice that is at least 14 Å across.", "The LO–TO splitting is from Born charges and ε∞ found by perturbation theory with r²SCAN.", "The optical frequencies at Γ are without the shift of the longitudinal modes.", "The sums over the modes are given whether or not the crystal survives to each temperature, and leave out anharmonicity and thermal expansion.", "An instability between the calculated wavevectors could be missed, as could a weak one to a uniform strain.", "The Debye temperature is that of a Debye spectrum with the same mean frequency, and can lie far from the usual one, which rests on the sound waves.", "The dispersion's lines are in the reciprocal axes of the conventional cell, and run from Γ up to the wave that doubles the primitive cell. A point with * is interpolated, which is least sure for the lowest branches, and can make a real mode imaginary. At ζ = 0 the longitudinal modes have their shift for that direction.", "Wavevectors q are in the reciprocal axes of the conventional cell.", "The remaining notes are on the crystal's structure and ground state.", "The gap in r²SCAN is typically 20 to 30% too narrow, by our tests."], "structure": {"cell": {"a": 7.809, "c": 17.018}, "sites": [["Rb", "18e", 0.4283, 0, 0.25], ["C", "6a", 0, 0, 0.25], ["O", "18e", 0.8339, 0, 0.25], ["F", "6b", 0, 0, 0]], "relaxed_in": "r²SCAN", "starting_structure": "a measured one from the Crystallography Open Database"}, "values": {"has_imaginary_modes": false, "highest_frequency_cm-1": 1440, "optical_frequencies_at_gamma_cm-1": [43, 43, 50, 50, 69, 74, 81, 86, 86, 87, 95, 95, 96, 99, 99, 104, 104, 119, 132, 132, 136, 136, 140, 140, 147, 173, 178, 192, 208, 221, 221, 246, 246, 678, 678, 680, 680, 866, 866, 1042, 1043, 1373, 1373, 1396, 1396], "highest_longitudinal_frequency_at_gamma_cm-1": 1440, "frequencies_at_zone_boundary_cm-1": {"q = (0, 1/2, 1)": [30, 42, 44, 45, 53, 57, 59, 64, 65, 68, 78, 79, 87, 90, 90, 101, 103, 108, 109, 116, 120, 125, 130, 136, 141, 147, 148, 176, 176, 182, 199, 205, 222, 235, 245, 253, 677, 678, 678, 680, 866, 867, 1043, 1043, 1377, 1383, 1417, 1417], "q = (1/2, 0, 1/2)": [30, 30, 40, 40, 50, 50, 61, 61, 71, 71, 86, 86, 89, 89, 97, 97, 101, 101, 120, 120, 121, 121, 129, 129, 147, 147, 156, 156, 176, 176, 203, 203, 233, 233, 252, 252, 678, 678, 679, 679, 866, 866, 1042, 1042, 1386, 1386, 1415, 1415], "q = (0, 0, 3/2)": [36, 36, 36, 36, 70, 70, 70, 70, 71, 71, 79, 79, 99, 99, 99, 99, 111, 111, 111, 111, 113, 113, 134, 134, 135, 135, 135, 135, 177, 177, 226, 226, 231, 231, 231, 231, 679, 679, 679, 679, 867, 867, 1042, 1042, 1391, 1391, 1391, 1391]}, "dispersion_cm-1": {"(ζ, 0, 0)": {"ζ = 0": [0, 0, 0, 43, 43, 50, 51, 69, 74, 81, 86, 86, 87, 95, 96, 96, 99, 99, 104, 105, 119, 132, 132, 136, 140, 140, 147, 173, 175, 178, 192, 208, 221, 242, 246, 264, 678, 678, 680, 681, 866, 866, 1042, 1043, 1373, 1396, 1396, 1440], "ζ = 3/4*": [28, 35, 42, 46, 51, 58, 58, 63, 74, 74, 80, 85, 91, 94, 95, 97, 102, 103, 114, 120, 122, 124, 127, 130, 139, 141, 148, 154, 176, 177, 209, 212, 231, 231, 245, 246, 677, 678, 680, 680, 866, 867, 1042, 1043, 1385, 1392, 1392, 1411], "ζ = 3/2": [30, 42, 44, 45, 53, 57, 59, 64, 65, 68, 78, 79, 87, 90, 90, 101, 103, 108, 109, 116, 120, 125, 130, 136, 141, 147, 148, 176, 176, 182, 199, 205, 222, 235, 245, 253, 677, 678, 678, 680, 866, 867, 1043, 1043, 1377, 1383, 1417, 1417]}, "(ζ, ζ, 0)": {"ζ = 0": [0, 0, 0, 43, 43, 50, 51, 69, 74, 81, 86, 86, 87, 95, 96, 96, 99, 99, 104, 105, 119, 132, 132, 136, 140, 140, 147, 173, 175, 178, 192, 208, 221, 242, 246, 264, 678, 678, 680, 681, 866, 866, 1042, 1043, 1373, 1396, 1396, 1440], "ζ = 1/3*": [27, 40, 45, 46, 48, 51, 59, 63, 66, 67, 78, 82, 91, 92, 96, 97, 100, 106, 116, 118, 121, 122, 126, 136, 144, 147, 160, 163, 176, 177, 201, 202, 230, 235, 248, 251, 677, 678, 678, 679, 866, 866, 1042, 1043, 1381, 1389, 1409, 1422], "ζ = 1/2": [30, 42, 44, 45, 53, 57, 59, 64, 65, 68, 78, 79, 87, 90, 90, 101, 103, 108, 109, 116, 120, 125, 130, 136, 141, 147, 148, 176, 176, 182, 199, 205, 222, 235, 245, 253, 677, 678, 678, 680, 866, 867, 1043, 1043, 1377, 1383, 1417, 1417]}, "(0, 0, ζ)": {"ζ = 0": [0, 0, 0, 43, 43, 50, 50, 69, 75, 81, 86, 86, 87, 95, 95, 99, 99, 104, 104, 119, 132, 132, 136, 136, 139, 140, 140, 147, 177, 178, 208, 221, 221, 243, 246, 246, 678, 678, 680, 680, 866, 869, 1042, 1043, 1373, 1373, 1396, 1396], "ζ = 3/4*": [21, 21, 42, 42, 46, 55, 55, 66, 79, 83, 83, 88, 90, 94, 94, 100, 100, 102, 102, 125, 128, 128, 134, 134, 136, 138, 139, 139, 177, 177, 214, 223, 223, 238, 241, 241, 679, 679, 680, 680, 866, 868, 1042, 1043, 1379, 1379, 1397, 1397], "ζ = 3/2": [36, 36, 36, 36, 70, 70, 70, 70, 71, 71, 79, 79, 99, 99, 99, 99, 111, 111, 111, 111, 113, 113, 134, 134, 135, 135, 135, 135, 177, 177, 226, 226, 231, 231, 231, 231, 679, 679, 679, 679, 867, 867, 1042, 1042, 1391, 1391, 1391, 1391]}}, "density_of_states": {"bin_width_cm-1": 100, "percent_of_modes": [34, 29, 12, 0, 0, 0, 8, 0, 4, 0, 4, 0, 0, 5, 4]}, "mean_frequency_cm-1": 343, "mean_frequency_by_element_cm-1": {"Rb": 84, "C": 968, "O": 437, "F": 211}, "debye_temperature_of_the_mean_frequency_K": 657, "widest_gap_cm-1": 413, "branch_groups": [{"branches": 30, "range_cm-1": [0, 182], "kinetic_energy_percent": {"Rb": 58, "O": 35}}, {"branches": 6, "range_cm-1": [192, 264], "kinetic_energy_percent": {"F": 86}}, {"branches": 4, "range_cm-1": [677, 681], "kinetic_energy_percent": {"O": 93}}, {"branches": 2, "range_cm-1": [866, 869], "kinetic_energy_percent": {"C": 80, "O": 20}}, {"branches": 2, "range_cm-1": [1042, 1043], "kinetic_energy_percent": {"O": 100}}, {"branches": 4, "range_cm-1": [1373, 1440], "kinetic_energy_percent": {"C": 73, "O": 27}}], "zero_point_energy_meV_per_atom": 63.7, "vibrational_free_energy_meV_per_atom": {"50 K": 63, "100 K": 58, "200 K": 37, "298 K": 7, "600 K": -120, "1000 K": -342}, "vibrational_entropy_J_per_K_mol_atoms": {"50 K": 5.7, "100 K": 13.8, "200 K": 25.1, "298 K": 32.6, "600 K": 47.3, "1000 K": 59.1}, "isochoric_heat_capacity_J_per_K_mol_atoms": {"50 K": 8.8, "100 K": 14.4, "200 K": 17.9, "298 K": 19.6, "600 K": 22.5, "1000 K": 23.8}, "isochoric_specific_heat_at_298_K_J_per_g_K": 0.466, "mean_on_site_force_constant_N_per_m": {"Rb": 44, "C": 833, "O": 340, "F": 53}, "rms_displacement_along_one_axis_at_298_K_Å": {"Rb": 0.16, "C": 0.14, "O": 0.181, "F": 0.136}, "rms_displacement_along_one_axis_at_0_K_Å": {"Rb": 0.055, "C": 0.062, "O": 0.079, "F": 0.07}, "rms_displacement_by_axis_at_298_K_Å": {"Rb": {"c": 0.168, "perpendicular to c": 0.157}, "C": {"c": 0.131, "perpendicular to c": 0.144}, "O": {"c": 0.226, "perpendicular to c": 0.153}, "F": {"c": 0.147, "perpendicular to c": 0.13}}}, "ground_state": {"method": "r²SCAN", "program": "dft", "energy_above_hull_meV_per_atom": 6, "magnetic_order": "none"}, "notes_on_the_results": {"notes": ["The zone's boundary is listed only where a wave doubles the cell. The softest mode there has 79% of its kinetic energy on Rb and 20% on O. O moves furthest."]}, "run_times": {"this_property": ["r²SCAN single point, 13 runs (16 atoms, 4×4×4 k-mesh): 13 to 28 s each on 4 vCPUs (AMD EPYC), summing to 5.2 min.", "r²SCAN single point, 31 runs (32 atoms, 32 k-points): 12 to 22 s each on 16 vCPUs (AMD EPYC), summing to 8.7 min.", "r²SCAN DFPT permittivity and Born charges with their ground state (16 atoms, 50 k-points, further k-points of its own for the field's response): 10 s on 16 vCPUs (AMD EPYC).", "phonopy, phonon spectrum and thermal properties from given force constants (16 atoms): 3 s on 4 vCPUs (AMD EPYC).", "phonopy, phonon density of states from given force constants (16 atoms): 1 s on 4 vCPUs (AMD EPYC).", "phonopy, phonon dispersion from given force constants (16 atoms): 2 s on 4 vCPUs (AMD EPYC).", "Together these used 2.7 vCPU-hours."]}}